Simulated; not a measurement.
{"formula": "RhSbSe4", "space_group": "C2/m", "property": "lattice thermal conductivity", "of": {"temperature_K": 300}, "method": {"name": "the phonons' Boltzmann equation with three-phonon, four-phonon and isotope scattering, and wave-like tunnelling between branches, on forces from r²SCAN+rVV10", "program": "The DFT code, phono3py 4.13 and FourPhonon 1.3, with our own scripts for the force constants", "known_error": "In our test of r²SCAN+rVV10 near 300 K on 14 crystals of layers or chains, and none of molecules, it was typically a factor of 1.4 from the measured value, and mostly too high."}, "notes": ["The conductivity is a mean over directions, for the perfect lattice as it is at 0 K, whether or not that survives to this temperature.", "The force constants were fitted to the forces in 244 randomly displaced supercells, with Born charges found by perturbation theory with r²SCAN.", "Across weak bonds the value is the least sure: in three layered crystals, other random supercells moved it by 11 to 24%, and the ratio of the best direction to the worst by up to 37%.", "The strongest bonds set the cubic forces' share, which says little of a loosely held atom.", "The carriers' medians are weighted by the heat that each mode carries, and that of the free path needn't be the product of the other two. These medians follow whichever modes still carry the heat, so more scattering can raise them.", "The carriers' speed along a direction is only its part that way, and the figures that name no direction are of the mean.", "Branches are counted from the lowest at each wavevector.", "The phonons' mesh has 2,090 wavevectors, and a listed mode's share of the heat is that of all its equivalent wavevectors together. The modes nearest Γ also stand for the longer waves that the mesh misses, so their shares, and those of the lowest frequencies, depend on the mesh.", "The grains' walls are taken to scatter every phonon. The values by axis within one grain include tunnelling.", "The crystal is taken as perfectly ordered, and any mixing of its elements on one kind of site, as in a solid solution, would usually lower the conductivity, and greatly if their masses differ widely.", "An element's sites are numbered in the order in which the structure lists them.", "Wavevectors q are in the reciprocal axes of the conventional cell.", "The values leave out spin–orbit coupling."], "caution": "The crystal's structure or ground state is in some doubt; see the notes after the results.", "structure": {"cell": {"a": 11.935, "b": 3.738, "c": 6.463, "beta": 100.68}, "sites": [["Rh", "2a", 0, 0, 0], ["Sb", "2d", 0, 0.5, 0.5], ["Se", "4i", 0.1279, 0, 0.3518], ["Se", "4i", 0.3839, 0, 0.1098]], "relaxed_in": "r²SCAN+rVV10", "starting_structure": "a calculated one from the Alexandria database"}, "values": {"conductivity_W_per_m_K": 16, "conductivity_by_axis_W_per_m_K": {"a": 2.6, "b": 24, "c": 21}, "principal_conductivities_W_per_m_K": [2.0, 21, 24], "isotopically_pure_conductivity_W_per_m_K": 16, "conductivity_in_100_nm_grains_W_per_m_K": 8.2, "conductivity_by_axis_within_one_100_nm_grain_W_per_m_K": {"a": 1.2, "b": 13, "c": 11}, "frequency_below_which_heat_is_carried_in_100_nm_grains_cm-1": {"50%": 72, "90%": 125}, "percent_of_heat_by_the_lowest_three_branches_in_100_nm_grains": 64, "lattice_thermal_diffusivity_mm2_per_s": 9.5, "isochoric_heat_capacity_MJ_per_m3_K": 1.66, "heat_carriers": {"median_free_path_nm": 79, "median_speed_km_per_s": 2.6, "median_lifetime_ps": 27, "percent_of_heat_capacity_that_carries_half_the_heat": 2.7}, "heat_carriers_along_the_best_direction": {"median_speed_km_per_s": 2.1, "median_lifetime_ps": 24, "percent_of_heat_capacity_that_carries_half_the_heat": 2.0}, "heat_carriers_along_the_worst_direction": {"median_speed_km_per_s": 1.2, "median_lifetime_ps": 89, "percent_of_heat_capacity_that_carries_half_the_heat": 0.16}, "frequency_below_which_heat_is_carried_cm-1": {"50%": 54, "90%": 113}, "percent_of_heat_by_frequency_cm-1": {"0 to 20": 8, "20 to 40": 25, "40 to 60": 21, "60 to 80": 17, "80 to 100": 13, "100 to 120": 10, "120 to 140": 4, "over 140": 3}, "percent_of_heat_by_branch": {"1": 13, "2": 28, "3": 35, "4": 12, "5": 7, "6": 3, "7 to 18": 3}, "modes_that_carry_the_most_heat": [{"branch": 3, "at": "q = (1/5, 1/19, 0)", "equivalent_wavevectors": 4, "frequency_cm-1": 23, "speed_km_per_s": 4.2, "lifetime_ps": 180, "percent_of_heat": 1.9}, {"branch": 3, "at": "q = (0, 1/19, 0)", "equivalent_wavevectors": 2, "frequency_cm-1": 21, "speed_km_per_s": 4.5, "lifetime_ps": 270, "percent_of_heat": 1.8}, {"branch": 3, "at": "q = (0, 0, 1/11)", "equivalent_wavevectors": 2, "frequency_cm-1": 23, "speed_km_per_s": 4.8, "lifetime_ps": 180, "percent_of_heat": 1.4}, {"branch": 3, "at": "q = (0, 1/19, 1/11)", "equivalent_wavevectors": 4, "frequency_cm-1": 32, "speed_km_per_s": 4.7, "lifetime_ps": 87, "percent_of_heat": 1.1}, {"branch": 3, "at": "q = (1/5, 0, −1/11)", "equivalent_wavevectors": 2, "frequency_cm-1": 24, "speed_km_per_s": 4.5, "lifetime_ps": 140, "percent_of_heat": 1.0}, {"branch": 2, "at": "q = (0, 1/19, 1/11)", "equivalent_wavevectors": 4, "frequency_cm-1": 19, "speed_km_per_s": 2.8, "lifetime_ps": 220, "percent_of_heat": 1.0}, {"branch": 3, "at": "q = (1/5, 1/19, −1/11)", "equivalent_wavevectors": 4, "frequency_cm-1": 32, "speed_km_per_s": 4.5, "lifetime_ps": 83, "percent_of_heat": 1.0}, {"branch": 2, "at": "q = (0, 1/19, 0)", "equivalent_wavevectors": 2, "frequency_cm-1": 14, "speed_km_per_s": 2.9, "lifetime_ps": 310, "percent_of_heat": 0.9}], "heat_capacity_weighted_anharmonic_linewidth_percent_of_frequency": 0.5, "cubic_forces_at_classical_thermal_displacements_percent_of_harmonic": 15, "four_phonon_percent_of_heat_carrying_phonons_scattering": 4, "tunnelling_percent_of_conductivity": 0}, "ground_state": {"method": "r²SCAN+rVV10", "program": "dft", "energy_above_hull_meV_per_atom": 0, "magnetic_order": "none"}, "notes_on_the_results": {"notes": ["The direction of the lowest principal value lies along the normal to b and c.", "The conductivity would be 5% higher without four-phonon scattering, and 9% lower in the relaxation-time approximation.", "Our own correction for the longest sound waves, which phono3py's mesh samples poorly, gives 7% of the conductivity.", "By the fitted force constants, the lowest optical mode at Γ is 93 cm⁻¹, moving the atoms mostly along b, with 47% of its kinetic energy on Se (36% on Se2 and 11% on Se1), 40% on Sb and 12% on Rh; and the lowest mode of the waves that double the cell, at the zone-boundary point q = (1, 0, 0), is 23 cm⁻¹, moving the atoms mostly along b, with 57% of its kinetic energy on Se (29% on Se2 and 28% on Se1), 23% on Sb and 20% on Rh. Under 40 cm⁻¹ the fit can be off by tens of cm⁻¹, and can hide a weak instability. A mode can be low because its atoms are heavy, so these shares needn't show which atom is held most loosely.", "A separate calculation of its harmonic spectrum, by frozen waves, found no imaginary mode at its own wavevectors.", "The remaining notes are on the crystal's structure and ground state.", "In r²SCAN+rVV10, a gap as narrow as this crystal's is often half the real one, or less."]}, "run_times": {"this_property": ["Drawing of randomly displaced supercells: 2 s on 4 vCPUs (AMD EPYC).", "r²SCAN+rVV10 single point, 248 runs: from 7 s (18 atoms, 36 k-points) to 42 s (30 atoms, 72 k-points) on 16 vCPUs, summing to 66 min.", "r²SCAN DFPT permittivity and Born charges with their ground state (6 atoms, 288 k-points, further k-points of its own for the field's response): 47 s on 16 vCPUs (AMD EPYC).", "phono3py and FourPhonon, phonon Boltzmann transport with three-phonon scattering and randomly sampled four-phonon processes, after a fit of force constants to given forces (6 atoms, 2,090 three-phonon q-points): 5.5 min on 16 vCPUs (AMD EPYC).", "Together these used 19 vCPU-hours."]}}